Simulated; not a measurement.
{"formula": "MnTa4S10", "space_group": "R3m", "property": "orbital make-up of the electronic states", "method": {"name": "r²SCAN+rVV10, with Löwdin's projections of the states", "program": "our DFT code", "known_error": "In our tests on 61 crystals, our DFT code and VASP agreed within 0.05 eV on a centre and 1 point on a share nine times in ten, but another choice of orbitals often changes a share by 10 to 60% of itself, and typically moves a centre by 0.1 eV, or by 0.3 for an early metal's d and 0.7 for a metal's p."}, "notes": ["Our DFT code projects the states on free atoms' orbitals, made orthogonal by Löwdin's method, and our own script averages over energy, so counts and shares are approximate.", "A shell's centre is the mean energy of the middle 80% of its filled states, over all its element's atoms, and its marks are the means around their 10% and 90% points. Its count includes its share of the bonds, so a formally empty shell has one too.", "Energies are from the Fermi level, and states are counted down to −12 eV, or −17 for Ta 5d and S 3p. A shell may have gaps between its marks, so its centre is a mean and needn't be a level. Weight in a distant band can pull a mark far out, and the centre too.", "Densities of states are of both spins, and are converged to about 5%, except beside narrow peaks and in dips. Those at the Fermi level are averaged over about 0.1 eV, so beside a steep edge they take in its tail.", "The rest of the states lies in shells that aren't named, such as most elements' outer s, or in no orbital, as between the atoms. Most metals' empty p shells aren't projected on, so their neighbours' counts and shares take in part of that weight.", "These states are calculated without spin–orbit coupling, which would split Ta 5d.", "The remaining notes are on the crystal's structure and ground state.", "Without a U, r²SCAN+rVV10 can turn an insulating sulfide or selenide with moments into a metal, as r²SCAN did GaV₄S₈ in our tests, though most such metals had no gap in HSE06 either.", "r²SCAN+rVV10 can give a metal moments that are too large, or that the real one lacks, and can choose the wrong order."], "caution": "The crystal's structure or ground state is in some doubt; see the notes after the results.", "values": {"filled_shells": {"Mn 3d": {"electrons_per_atom": 5.4, "centre_eV": -2.92, "lower_mark_eV": -4.9, "upper_mark_eV": -1.0}, "Ta 5d": {"electrons_per_atom": 3.8, "centre_eV": null, "lower_mark_eV": null, "upper_mark_eV": -0.4}, "S 3p": {"electrons_per_atom": 4.4, "centre_eV": -3.33, "lower_mark_eV": -5.5, "upper_mark_eV": -1.3}}, "states_at_the_fermi_level_per_eV_per_atom": 0.48, "mean_states_per_eV_per_atom_in_ranges_from_the_fermi_level": {"−1.5 to 0 eV": 0.42, "−0.3 to 0 eV": 0.43, "0 to 0.3 eV": 0.42, "0 to 1.5 eV": 0.23}, "shares_at_the_fermi_level_percent": {"Ta 5d": 68, "S 3p": 23, "Mn 3d": 2, "the rest": 6}, "states_at_the_fermi_level_per_eV_per_atom_of_its_element": {"Mn 3d": 0.17, "Ta 5d": 1.23, "S 3p": 0.17}}, "structure": {"cell": {"a": 3.32, "c": 90.733}, "sites": [["Mn", "3a", 0, 0, 0], ["Ta", "3a", 0, 0, 0.2002], ["Ta", "3a", 0, 0, 0.3979], ["Ta", "3a", 0, 0, 0.6014], ["Ta", "3a", 0, 0, 0.799], ["S", "3a", 0, 0, 0.0475], ["S", "3a", 0, 0, 0.0818], ["S", "3a", 0, 0, 0.2509], ["S", "3a", 0, 0, 0.2853], ["S", "3a", 0, 0, 0.4485], ["S", "3a", 0, 0, 0.4829], ["S", "3a", 0, 0, 0.6516], ["S", "3a", 0, 0, 0.6818], ["S", "3a", 0, 0, 0.8497], ["S", "3a", 0, 0, 0.8841]], "relaxed_in": "r²SCAN+rVV10", "starting_structure": "a calculated one, made by putting other elements into a structure from the Materials Project or the Crystallography Open Database and relaxing it with the learned potential PET-OMat"}, "ground_state": {"method": "r²SCAN+rVV10", "program": "our DFT code", "energy_above_hull_meV_per_atom": 48, "magnetic_order": "ferrimagnetic", "kind_of_order_is_decided_in_this_method": false}, "notes_on_the_results": {"notes": ["Part of Ta 5d lies far down, among the s bands, which pull its lower mark down to −9.9 eV, and can pull its centre too, which comes out at −3.54 eV, so neither is given as a value.", "Within 1.5 eV of the Fermi level the density of states, per eV and atom and averaged over about 0.1 eV, is highest (0.80) at the lower end of that range. Within 1.5 eV of the Fermi level it is lowest (0.084) at +1.30 eV.", "The remaining notes are on the crystal's structure and ground state.", "The magnetic order is undecided, since the states that were compared may fill their orbitals differently."]}, "run_times": {"this_property": ["Our DFT code, r²SCAN+rVV10 single point with density of states, with its SCF unconverged, 2 runs (30 atoms, 720-point k-mesh for the density of states, spin-polarised): 17 min (198 k-points) and 76 min (480 k-points) on 16 vCPUs (AMD EPYC).", "Our DFT code, r²SCAN+rVV10 single point with density of states, 2 runs (30 atoms, 720-point k-mesh for the density of states, spin-polarised): 36 min (198 k-points) and 72 min (480 k-points) on 32 vCPUs.", "Together these used 82 vCPU-hours."]}}